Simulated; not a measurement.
{"formula": "YInS2", "space_group": "R3m", "property": "orbital make-up of the electronic states", "method": {"name": "r²SCAN+rVV10, with Löwdin's projections of the states", "program": "our DFT code", "known_error": "In our tests on 61 crystals, our DFT code and VASP agreed within 0.05 eV on a centre and 1 point on a share nine times in ten, but another choice of orbitals often changes a share by 10 to 60% of itself, and typically moves a centre by 0.1 eV, or by 0.3 for an early metal's d and 0.7 for a metal's p."}, "notes": ["Our DFT code projects the states on free atoms' orbitals, made orthogonal by Löwdin's method, and our own script averages over energy, so counts and shares are approximate.", "A shell's centre is the mean energy of the middle 80% of its filled states, over all its element's atoms, and its marks are the means around their 10% and 90% points. Its count includes its share of the bonds, so a formally empty shell has one too.", "Energies are from the valence-band top, and states are counted down to −17 eV. A shell may have gaps between its marks, so its centre is a mean and needn't be a level. Weight in a distant band can pull a mark far out, and the centre too.", "The shares of the highest filled and the lowest empty state are means over any states that are degenerate with them. Those within 0.3 eV can differ, since a flatter band nearby can outweigh that state.", "The rest of the states lies in shells that aren't named, such as most elements' outer s, or in no orbital, as between the atoms. Most metals' empty p shells aren't projected on, so their neighbours' counts and shares take in part of that weight.", "The d shell of Y is wide enough to take in part of the neighbours' states, so its weight in the filled states can be too high.", "These states are calculated without spin–orbit coupling, which would split In 5p."], "caution": "The crystal's structure or ground state is in some doubt; see the notes after the results.", "structure": {"cell": {"a": 3.946, "c": 22.658}, "sites": [["Y", "3a", 0, 0, 0], ["In", "3a", 0, 0, 0.1708], ["S", "3a", 0, 0, 0.3986], ["S", "3a", 0, 0, 0.5976]], "relaxed_in": "r²SCAN+rVV10", "starting_structure": "a calculated one from the Alexandria database"}, "values": {"filled_shells": {"Y 4d": {"electrons_per_atom": 1.8, "centre_eV": null, "lower_mark_eV": null, "upper_mark_eV": -1.7}, "In 5s": {"electrons_per_atom": 1.8, "centre_eV": -3.33, "lower_mark_eV": -5.8, "upper_mark_eV": -1.0}, "In 5p": {"electrons_per_atom": 1.0, "centre_eV": null, "lower_mark_eV": null, "upper_mark_eV": -2.3}, "S 3p": {"electrons_per_atom": 4.7, "centre_eV": -2.97, "lower_mark_eV": -4.6, "upper_mark_eV": -1.5}}, "shares_within_0.3_eV_of_the_valence_band_top_percent": {"S 3p": 67, "In 5s": 27, "Y 4d": 2, "In 5p": 1, "the rest": 4}, "shares_within_0.3_eV_of_the_conduction_band_bottom_percent": {"In 5p": 53, "Y 4d": 27, "S 3p": 10, "In 5s": 2, "the rest": 8}, "shares_of_the_highest_filled_state_percent": {"S 3p": 70, "In 5s": 27, "the rest": 3}, "shares_of_the_lowest_empty_state_percent": {"Y 4d": 55, "In 5p": 34, "S 3p": 2, "In 5s": 1, "the rest": 7}}, "ground_state": {"method": "r²SCAN+rVV10", "program": "our DFT code", "energy_above_hull_meV_per_atom": 84, "magnetic_order": "none"}, "notes_on_the_results": {"notes": ["Part of Y 4d lies far down, among the s bands, which pull its lower mark down to −12.4 eV, and can pull its centre too, which comes out at −4.22 eV, so neither is given as a value.", "Part of In 5p lies far down, among the s bands, which pull its lower mark down to −12.7 eV, and can pull its centre too, which comes out at −5.00 eV, so neither is given as a value.", "The remaining notes are on the crystal's structure and ground state.", "Another structure of this formula, one built by analogy with a form of TlYS₂, in space group R-3m, lies 19 meV per atom below the crystal.", "At its size, the gap in r²SCAN+rVV10 is typically 20 to 40% too narrow, by our tests, and can be under half the real one."]}, "run_times": {"this_property": ["Our DFT code, r²SCAN+rVV10 single point with density of states (4 atoms, 8×8×8 k-mesh, 16×16×16 k-mesh for the density of states): 17 s on 16 vCPUs (AMD EPYC)."]}}